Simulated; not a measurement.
{"formula": "PtInGe", "space_group": "C2/m", "property": "Bader charges", "method": {"name": "r²SCAN, with Bader's analysis of the density", "program": "our DFT code", "known_error": "In our tests on over 100 crystals, our DFT code's and VASP's mean charges of an element differed by 0.01 e in the median, and by about 0.3 e at most, in perchlorates, where our DFT code's match a calculation with all the electrons."}, "notes": ["A Bader charge is not an oxidation state: in a salt it's usually smaller, and in an alloy it also counts how the atoms share the space.", "Our own script averages the atoms' charges, and gives any maximum of the density on a bond between two like atoms of a non-metal or metalloid to those atoms.", "Electrons between the atoms, as in an electride, count as an atom's unless the density has a maximum there.", "The values leave out spin–orbit coupling."], "caution": "The crystal's structure or ground state is in some doubt; see the notes after the results.", "values": {"mean_charges_e": {"Pt": -1.12, "In": 0.69, "Ge": 0.43}, "mean_basin_volumes_Å3": {"Pt": 22.3, "In": 18.1, "Ge": 16.5}}, "structure": {"cell": {"a": 9.277, "b": 3.831, "c": 7.617, "beta": 122.73}, "sites": [["Pt", "4i", 0.1686, 0, 0.2223], ["In", "4i", 0.4081, 0, 0.1154], ["Ge", "4i", 0.1542, 0, 0.549]], "relaxed_in": "r²SCAN", "starting_structure": "a calculated one from the Alexandria database"}, "ground_state": {"method": "r²SCAN", "program": "our DFT code", "energy_above_hull_meV_per_atom": 41, "magnetic_order": "none"}, "notes_on_the_results": {"notes": ["The remaining notes are on the crystal's structure and ground state.", "Another structure of this formula, one from Alexandria in space group P4/nmm, lies 16 meV per atom below the crystal."]}, "run_times": {"this_property": ["Our DFT code, r²SCAN single point with Bader charges (6 atoms, 800 k-points): 52 s on 4 vCPUs (Intel Xeon)."]}}